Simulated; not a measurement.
{"formula": "Na3Ho3TeS8", "space_group": "R-3m", "property": "relaxed structure and formation energy", "method": {"name": "r²SCAN", "program": "our DFT code", "known_error": "On compounds of trivalent lanthanides with 4f in the core in our tests, it missed measured volumes by 1.5% and five formation enthalpies by 0.1 eV per atom on average. Its competing phases and elements may have used any of our builds. Put on one zero, their energies agreed within 0.13 meV per atom in nine of ten, but about one magnetic run in fifty ended in another state."}, "notes": ["A learned potential took the relaxation's first steps, and DFT finished it. No distortion of lower symmetry was looked for, except any that an order of spins or orbitals brings, so the crystal may be unstable against one.", "The values with spin–orbit coupling rest on a further run, with no atom moved. All the others leave it out.", "The hull is built from a list of measured and predicted phases of these elements, in the same method. Most of those were relaxed by a learned potential and then loosely by DFT, which in a few left the potential's cell as it was.", "A label such as S1 counts that element's sites, in the structure's order.", "Our list of phases has no other structure of this formula, so none was compared.", "Ho is calculated as trivalent, with its 4f electrons held in the core, so their moment and levels are left out. Its PAW file is pslibrary's, regenerated with an added f projector that was set by agreement with VASP.", "Holding 4f in the core leaves false steps in formation energy from one lanthanide to the next. The energy above the hull mostly cancels these steps. A frozen 4f shell overstates the lanthanides' contraction. In our r²SCAN tests against measured cells, insulators' volumes were typically 2% too large with Pr or Nd and 1 to 2% too small with Dy to Tm, against 0.5% too large with Y, La or Lu.", "The gap in r²SCAN is usually too narrow, but the 4f levels that are left out, above all Pr's and Tb's, can really lie inside a wide gap, and make the real one narrower still.", "Its values with spin–orbit coupling are our DFT code's without it, plus the changes that VASP finds in r²SCAN, since our DFT code can't add it with our PAW files that hold 4f electrons in the core."], "values": {"formation_energy_eV_per_atom": -1.704, "energy_above_hull_meV_per_atom": 18, "band_gap_eV": 2.09, "gap_is_direct": false, "least_direct_gap_eV": 2.28, "density_g_per_cm3": 4.42, "volume_Å3_per_atom": 23.75, "magnetic_order_without_4f_moments": "none", "formation_energy_with_spin_orbit_eV_per_atom": -1.697, "band_gap_with_spin_orbit_eV": 2.03, "least_direct_gap_with_spin_orbit_eV": 2.22, "dimensions_of_bonding": 3, "is_polar": false, "nearest_neighbours_Å": {"Te–S": 2.67, "Ho–S": 2.72, "Na–S": 2.9}, "neighbours": {"Na": "6 S (4 at 2.90 and 2 at 2.91 Å) [NaS₆ octahedron, angles 83 to 97°]", "Ho": "6 S (2 at 2.72 and 4 at 2.73 Å) [HoS₆ octahedron, angles 85 to 95°]", "Te": "6 S at 2.67 Å [TeS₆ octahedron]", "S1": "3 Ho at 2.72 Å and 3 Na at 2.91 Å", "S2": "1 Te at 2.67 Å, 2 Ho at 2.73 Å and 2 Na at 2.90 Å"}, "shortest_distances_of_other_pairs_Å": {"Na–Na": 3.93, "Ho–Ho": 3.93}, "lowest_mixture_of_other_formulas": [{"formula": "NaHoS2", "space_group": "R-3m", "share_of_atoms": 0.8, "formation_energy_eV_per_atom": -2.152, "structure_is_from": "the Materials Project"}, {"formula": "S", "share_of_atoms": 0.133}, {"formula": "Te", "share_of_atoms": 0.067}], "energy_above_that_mixture_meV_per_atom": 18}, "structure": {"cell": {"a": 7.87, "c": 19.927}, "sites": [["Na", "9d", 0.5, 0, 0.5], ["Ho", "9e", 0.5, 0, 0], ["Te", "3a", 0, 0, 0], ["S", "6c", 0, 0, 0.2581], ["S", "18h", 0.1631, 0.8369, 0.0744]], "relaxed_in": "r²SCAN", "before_relaxation": {"source": "a calculated one from the Alexandria database", "space_group": "R-3m", "cell": {"a": 7.905, "c": 20.174}, "sites": [["Na", "9d", 0.5, 0, 0.5], ["Ho", "9e", 0.5, 0, 0], ["Te", "3a", 0, 0, 0], ["S", "6c", 0, 0, 0.2587], ["S", "18h", 0.163, 0.837, 0.0737]]}}, "notes_on_the_results": {"notes": ["Through its 6 S, Na shares edges with 4 Na, 4 Ho and 2 Te, and corners with 6 Ho. Through its 6 S, Ho shares edges with 4 Na, 4 Ho and 2 Te, and corners with 6 Na. Through its 6 S, Te shares edges with 6 Na and 6 Ho.", "The formation energy is relative to bcc Na, hcp Ho (taken without spin, though weak 5d moments would lower that metal by about 20 meV per atom in r²SCAN with 4f frozen), trigonal Te and orthorhombic S₈.", "No moments survive from a start with parallel spins.", "The band gap is indirect, from a point near k = (0.2, 0.4, 1) to the zone-boundary point k = (0, 0, 1.5). The least direct gap lies at the zone-boundary point k = (0.5, 0, 0.5). Here k is in the reciprocal axes of the conventional cell.", "In VASP's r²SCAN, the gap with spin–orbit coupling is 2.03 eV, against 2.09 eV without it."]}, "run_times": {"relaxation_and_ground_state": ["The learned potential PET-OMat, first guess at the structure, which DFT may not use (15 atoms): 7 s on 4 vCPUs (Intel Xeon).", "Our DFT code, r²SCAN single point, 2 runs (15 atoms): 6 s (3×3×3 k-mesh, spin-polarised) and 7 s (5×5×5 k-mesh) on 4 vCPUs (AMD EPYC).", "Our DFT code, r²SCAN relaxation (15 atoms, 3×3×3 k-mesh, 4 steps): 7 s on 4 vCPUs (AMD EPYC).", "Our DFT code, r²SCAN single point with band energies (15 atoms, 3×3×3 k-mesh, bands at 41 k-points): 7 s on 16 vCPUs (Intel Xeon).", "Our DFT code, r²SCAN single point with band energies, 2 runs (15 atoms, 3×3×3 k-mesh): 6 s (bands at 15 k-points) and 8 s (bands at 33 k-points) on 4 vCPUs (AMD EPYC)."]}}